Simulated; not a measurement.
{"formula": "Li2PtAu5", "space_group": "I4/mmm", "property": "Mössbauer parameters", "of": {"nucleus": "197Au"}, "method": {"name": "r²SCAN", "program": "dft", "known_error": "Those of linear gold(I) were 11 to 38% too small, and those of square-planar gold(III) up to 1.9 mm/s off, most of all where the measured one is near zero."}, "notes": ["Spin–orbit coupling is left out, which can move the gradients at and beside Pt and Au. In our tests it moved some heavy elements' by next to nothing, and Bi's in Bi₂Se₃ by over half."], "values": {"sites": {"Au1": {"isomer_shift_mm_per_s": null, "quadrupole_splitting_mm_per_s": -1.39, "Vzz_1e21_V_per_m2": -13.1, "asymmetry": 0, "Vzz_axis": "along c"}, "Au2": {"isomer_shift_mm_per_s": null, "quadrupole_splitting_mm_per_s": -1.58, "Vzz_1e21_V_per_m2": -14.2, "asymmetry": 0.55, "Vzz_axis": "at 29° to its shortest bond (to Pt)"}}}, "structure": {"cell": {"a": 5.663, "c": 7.935}, "sites": [["Li", "4c", 0, 0.5, 0], ["Pt", "2a", 0, 0, 0], ["Au", "2b", 0, 0, 0.5], ["Au", "8f", 0.25, 0.25, 0.25]], "relaxed_in": "r²SCAN", "starting_structure": "a calculated one from the Alexandria database"}, "ground_state": {"method": "r²SCAN", "program": "dft", "energy_above_hull_meV_per_atom": 1, "magnetic_order": "none"}, "notes_on_the_results": {"notes": ["The parameters are for atoms at rest. Velocities are for the γ ray of 77.3 keV. The splitting has the sign of eQVzz, for the ground level's tabulated quadrupole moment Q of +547 mb (Stone, IAEA, INDC(NDS)-0833, 2021). A site's number counts its element's sites in the structure's order.", "At Au1 the isomer shift comes out as +1.00 mm/s.", "At Au2 the isomer shift comes out as +1.32 mm/s.", "By Löwdin's projections in the DFT code, Au1's d orbitals hold 9.77 electrons, and dxy + dx²−y² − (dxz + dyz)/2 − dz² is +0.03, with z along the axis of Vzz; Au2's d orbitals hold 9.75 electrons, and dxy + dx²−y² − (dxz + dyz)/2 − dz² is +0.04, with z along the axis of Vzz. These counts move charge from anions to cations, so they compare only between sites with like neighbours, and to about 0.03 electron. A positive imbalance makes Vzz more positive, but uneven p orbitals, which aren't counted, often outweigh it.", "The isomer shift is against a source in Pt, from the density at the nucleus by a straight line that is fitted to the measured shifts of 12 sites. It misses those by nearly a fifth of their range, so the shift isn't given as a value."]}, "run_times": {"this_property": ["r²SCAN single point with electric field gradients (8 atoms, 15×15×15 k-mesh): 66 s on 4 vCPUs (Intel Xeon).", "r²SCAN single point with electric field gradients on a coarser k-mesh as a check (8 atoms, 11×11×11 k-mesh): 28 s on 4 vCPUs (Intel Xeon).", "r²SCAN single point (8 atoms, 9×9×9 k-mesh): 20 s on 4 vCPUs (Intel Xeon).", "Together these used 7.6 vCPU-minutes."]}}